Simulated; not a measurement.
{"formula": "LuBiO4", "space_group": "P2/c", "property": "phonon spectrum", "method": {"name": "harmonic phonons by finite displacements in r²SCAN", "program": "Our DFT code for the forces and phonopy 4.13 for the interpolation, with our own scripts for the force constants and sums", "known_error": "In our tests of r²SCAN, 11 of 136 crystals with a measured structure had an imaginary mode, and in 7 crystals whose lowest mode was at 20i to 73i cm⁻¹, VASP's lay within 9 cm⁻¹ of it."}, "notes": ["The force constants are from frozen waves at 8 distinct wavevectors, on a superlattice that is at least 10 Å across.", "The LO–TO splitting is from Born charges and ε∞ found by perturbation theory in our DFT code with r²SCAN.", "The zone's boundary is listed only where a wave doubles the cell.", "The dispersion's lines are in the reciprocal axes of the conventional cell, and run from Γ up to the wave that doubles the primitive cell. A point with * is interpolated, which is least sure for the lowest branches, and can make a real mode imaginary. At ζ = 0 the longitudinal modes have their shift for that direction.", "A negative frequency is an imaginary one.", "Wavevectors q are in the reciprocal axes of the conventional cell.", "The vibrations are calculated without spin–orbit coupling, which can shift them with such heavy atoms."], "caution": "Some of these results are doubtful; see the notes after them.", "structure": {"cell": {"a": 5.184, "b": 5.415, "c": 5.404, "beta": 92.38}, "sites": [["Lu", "2e", 0, 0.2413, 0.25], ["Bi", "2f", 0.5, 0.7318, 0.25], ["O", "4g", 0.2424, 0.0502, 0.5575], ["O", "4g", 0.2463, 0.4542, -0.0341]], "relaxed_in": "r²SCAN", "starting_structure": "a calculated one, made by putting other elements into a structure from the Materials Project or the Crystallography Open Database and relaxing it with the learned potential PET-OMat"}, "values": {"has_imaginary_modes": true, "most_imaginary_frequency_cm-1": -18, "most_imaginary_at": "q = (0, 1/2, 1/2)", "highest_frequency_cm-1": 658, "optical_frequencies_at_gamma_cm-1": [51, 74, 81, 88, 118, 133, 152, 157, 161, 167, 175, 195, 226, 264, 271, 288, 293, 340, 365, 368, 374, 402, 424, 447, 532, 532, 576, 580, 600, 608, 617, 626, 653], "frequencies_at_zone_boundary_cm-1": {"q = (0, 1/2, 1/2)": [-18, -18, 104, 104, 118, 118, 128, 128, 132, 132, 147, 147, 172, 172, 261, 261, 322, 322, 344, 344, 373, 373, 383, 383, 390, 390, 470, 470, 553, 553, 601, 601, 612, 612, 651, 651], "q = (1/2, 0, 0)": [35, 47, 74, 78, 120, 121, 135, 135, 139, 142, 147, 158, 162, 163, 239, 248, 248, 273, 282, 290, 323, 382, 385, 394, 406, 415, 472, 507, 559, 582, 594, 598, 601, 606, 635, 658], "q = (0, 1/2, 0)": [36, 44, 78, 87, 91, 97, 128, 132, 133, 136, 158, 166, 172, 173, 238, 244, 259, 299, 305, 337, 345, 379, 380, 381, 401, 432, 480, 509, 541, 568, 598, 602, 627, 630, 632, 640], "q = (0, 0, 1/2)": [41, 41, 85, 85, 94, 94, 136, 136, 143, 143, 151, 151, 173, 173, 245, 245, 281, 281, 320, 320, 359, 359, 368, 368, 426, 426, 496, 496, 555, 555, 607, 607, 621, 621, 639, 639], "q = (1/2, 1/2, 0)": [64, 66, 85, 92, 100, 114, 124, 132, 150, 157, 162, 165, 205, 211, 221, 249, 258, 285, 307, 339, 370, 370, 372, 410, 418, 438, 456, 465, 540, 568, 585, 593, 614, 620, 637, 646], "q = (1/2, 0, 1/2)": [68, 68, 89, 89, 111, 111, 122, 122, 154, 154, 165, 165, 206, 206, 243, 243, 276, 276, 321, 321, 353, 353, 394, 394, 444, 444, 453, 453, 554, 554, 590, 590, 620, 620, 639, 639], "q = (1/2, 1/2, 1/2)": [80, 80, 85, 85, 92, 92, 102, 102, 168, 168, 175, 175, 207, 207, 265, 265, 289, 289, 348, 348, 385, 385, 400, 400, 415, 415, 443, 443, 558, 558, 581, 581, 613, 613, 640, 640]}, "dispersion_cm-1": {"(ζ, 0, 0)": {"ζ = 0": [0, 0, 0, 52, 74, 81, 88, 118, 133, 157, 158, 161, 167, 194, 226, 264, 267, 276, 288, 293, 340, 365, 368, 374, 402, 424, 447, 532, 569, 576, 600, 608, 617, 622, 626, 653], "ζ = 1/4*": [17, 27, 68, 78, 89, 105, 112, 120, 127, 144, 147, 161, 171, 190, 231, 254, 259, 279, 282, 289, 333, 373, 379, 383, 404, 421, 456, 522, 565, 578, 593, 602, 610, 612, 645, 647], "ζ = 1/2": [35, 47, 74, 78, 120, 121, 135, 135, 139, 142, 147, 158, 162, 163, 239, 248, 248, 273, 282, 290, 323, 382, 385, 394, 406, 415, 472, 507, 559, 582, 594, 598, 601, 606, 635, 658]}, "(0, ζ, 0)": {"ζ = 0": [0, 0, 0, 51, 81, 88, 105, 118, 133, 152, 157, 161, 175, 195, 226, 226, 264, 271, 288, 293, 340, 368, 374, 402, 424, 447, 470, 532, 532, 580, 600, 602, 617, 626, 626, 653], "ζ = 1/4*": [25, 28, 63, 71, 89, 91, 103, 122, 133, 155, 156, 164, 173, 186, 230, 246, 256, 284, 296, 312, 344, 357, 380, 400, 415, 440, 476, 519, 536, 575, 600, 602, 621, 627, 629, 648], "ζ = 1/2": [36, 44, 78, 87, 91, 97, 128, 132, 133, 136, 158, 166, 172, 173, 238, 244, 259, 299, 305, 337, 345, 379, 380, 381, 401, 432, 480, 509, 541, 568, 598, 602, 627, 630, 632, 640]}, "(0, 0, ζ)": {"ζ = 0": [0, 0, 0, 74, 81, 88, 100, 118, 133, 157, 158, 161, 167, 190, 226, 234, 264, 272, 288, 293, 340, 365, 368, 402, 424, 447, 472, 532, 539, 576, 600, 608, 617, 620, 626, 653], "ζ = 1/4*": [27, 27, 73, 76, 87, 93, 101, 127, 136, 153, 158, 163, 169, 183, 238, 253, 256, 285, 287, 319, 341, 349, 374, 395, 423, 440, 480, 516, 543, 570, 603, 608, 619, 620, 630, 648], "ζ = 1/2": [41, 41, 85, 85, 94, 94, 136, 136, 143, 143, 151, 151, 173, 173, 245, 245, 281, 281, 320, 320, 359, 359, 368, 368, 426, 426, 496, 496, 555, 555, 607, 607, 621, 621, 639, 639]}}, "density_of_states": {"bin_width_cm-1": 40, "percent_of_modes": [1, 6, 12, 11, 8, 2, 7, 6, 5, 8, 6, 4, 2, 3, 6, 9, 4], "percent_imaginary": "<0.1"}, "mean_frequency_cm-1": null, "zero_point_energy_meV_per_atom": null, "vibrational_entropy_J_per_K_mol_atoms": null, "isochoric_heat_capacity_J_per_K_mol_atoms": null}, "ground_state": {"method": "r²SCAN", "program": "our DFT code", "energy_above_hull_meV_per_atom": 0, "magnetic_order": "none"}, "notes_on_the_results": {"notes": ["There are imaginary modes at 1 of the 8 wavevectors that were calculated. The lowest calculated mode is 18i cm⁻¹ at q = (0, 1/2, 1/2). It has 68% of its kinetic energy on Bi and 24% on O. O moves furthest. So the crystal would probably distort at 0 K, unless zero-point motion prevents it. Heat can make such a structure stable, which harmonic phonons can't show.", "The optical frequencies at Γ are without the shift of the longitudinal modes, which takes none above the highest.", "The sums over the modes don't count as values, since they need every mode to be real. With every imaginary mode taken as a real one of the same size, the sums over the zone give a mean frequency of 320 cm⁻¹, a zero-point energy of 59.5 meV per atom, and at 298 K an entropy of 22.9 and a heat capacity of 19.9 J/(K·mol of atoms).", "The remaining notes are on the crystal's structure and ground state.", "At its size, the gap in r²SCAN is typically 20 to 40% too narrow, by our tests, and can be under half the real one."]}, "run_times": {"this_property": ["Our DFT code, r²SCAN single point, 85 runs: from 13 s (12 atoms, 384 k-points) to 84 s (24 atoms, 192 k-points) on 16 vCPUs (AMD EPYC), summing to 62 min.", "Our DFT code, r²SCAN DFPT permittivity and Born charges with their ground state (12 atoms, 150 k-points, further k-points of its own for the field's response): 1.7 min on 16 vCPUs (AMD EPYC).", "phonopy, phonon spectrum and thermal properties from given force constants (12 atoms): 4 s on 4 vCPUs (AMD EPYC).", "phonopy, phonon density of states from given force constants (12 atoms): 3 s on 4 vCPUs (AMD EPYC).", "phonopy, phonon dispersion from given force constants (12 atoms): 2 s on 4 vCPUs (AMD EPYC).", "Together these used 17 vCPU-hours."]}}